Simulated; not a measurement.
{"formula": "Cu2MnF8", "space_group": "I-42m", "property": "lattice thermal conductivity", "of": {"temperature_K": 300}, "method": {"name": "harmonic phonons by finite displacements in r²SCAN+U", "program": "Our DFT code for the forces and phonopy 4.13 for the interpolation, with our own scripts for the force constants and sums", "known_error": "In our tests of r²SCAN, 11 of 136 crystals with a measured structure had an imaginary mode, and in 7 crystals whose lowest mode was at 20i to 73i cm⁻¹, VASP's lay within 9 cm⁻¹ of it."}, "notes": ["The remaining notes are on the crystal's structure and ground state.", "r²SCAN+U can choose the wrong magnetic order, or give one to a crystal that really has none."], "caution": "Some of these results are doubtful; see the notes after them.", "structure": {"cell": {"a": 4.587, "c": 10.867}, "sites": [["Cu", "4e", 0, 0, 0.3183], ["Mn", "2a", 0, 0, 0], ["F", "8i", 0.2074, 0.2074, 0.1854], ["F", "8i", 0.2241, 0.2241, 0.4323]], "relaxed_in": "r²SCAN+U (U = 1.7 eV on Mn)", "starting_structure": "a calculated one from the Open Quantum Materials Database"}, "values": {"conductivity_W_per_m_K": null}, "ground_state": {"method": "r²SCAN+U", "program": "our DFT code", "energy_above_hull_meV_per_atom": 117, "magnetic_order": "antiferromagnetic"}, "notes_on_the_results": {"notes": ["No conductivity was calculated, since the Boltzmann equation needs every phonon to be real.", "There are imaginary modes at 3 of the 4 wavevectors that were calculated. The lowest calculated mode is 83i cm⁻¹ at Γ. It has 62% of its kinetic energy on Mn and 38% on F, and moves the atoms mostly along c. Mn moves furthest. So the crystal would distort at 0 K, unless zero-point motion prevents it. Heat can make such a structure stable, which harmonic phonons can't show.", "The remaining notes are on the crystal's structure and ground state.", "The crystal's relaxation began in space group I-4 with 11 atoms in the primitive cell, and ended within 0.03 Å of the higher symmetry of space group I-42m.", "The crystal has moments on Cu, which has no U, and in our tests on such compounds the gap in r²SCAN+U was typically a third of HSE06's."]}, "run_times": {"this_property": ["Our DFT code, r²SCAN+U single point, 47 runs (spin-polarised): from 27 s (22 atoms, 256 k-points) to 2.2 min (44 atoms, 128 k-points) on 16 vCPUs (AMD EPYC), summing to 60 min.", "Our DFT code, PBEsol+U single point, 6 runs (22 atoms, spin-polarised): from 10 s to 17 s (both of those: 32 k-points, light settings) on 4 vCPUs (AMD EPYC), summing to 84 s.", "Our DFT code, PBEsol+U single point (22 atoms, 384 k-points, spin-polarised): 21 s on 16 vCPUs (AMD EPYC).", "Our DFT code, PBEsol+U search for the lowest filling of the orbitals, 2 runs (22 atoms, 16 k-points, spin-polarised, light settings): 10 s to 1.8 min each on 4 vCPUs (AMD EPYC).", "Our DFT code, PBEsol+U relaxation (22 atoms, 192 k-points, spin-polarised, 10 steps): 32 s on 16 vCPUs (AMD EPYC).", "Our DFT code, PBEsol+U single point with band energies (22 atoms, 384 k-points, bands at 101 k-points, spin-polarised): 32 s on 16 vCPUs (AMD EPYC).", "phonopy, phonon spectrum and thermal properties from given force constants (11 atoms): 1 s on 4 vCPUs (AMD EPYC).", "phonopy, phonon density of states from given force constants (11 atoms): 2 s on 4 vCPUs (AMD EPYC).", "Together these used 17 vCPU-hours."]}}